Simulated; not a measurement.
{"material": "amorphous Ga₂O₃", "defect": "Li in place of Ga", "method": "These results are calculated by density functional theory, in the hybrid HSE06 unless a key names another functional. The film is modelled by 6 periodic cells, with no surface, which were chosen from 8 for a low energy and a wide gap. First the learned potential PET-MAD-S 1.6 quenched them from the melt at about 50 K/ps, with springs to keep hot anions from pairing. r²SCAN then aged each by keeping whichever of over 100 local disturbances lowered it, and r²SCAN+rVV10 relaxed it to zero stress. Plain r²SCAN then relaxed its atoms once more. Each site is a random Ga atom of a cell. The film only relaxes about the defect, and isn't melted or annealed with it, so an impurity that was there during growth may be bonded otherwise. Our plane-wave PAW DFT code relaxed each charge at fixed volume and spin, first in r²SCAN (500 eV) from distorted starts and from the neighbouring charges' structures, and then in HSE06 (450 eV) from the best of those, at the k-point (¼, ¼, ¼), with Γ too for the band edges. Spin–orbit coupling and zero-point motion are left out. Charged cells have Kumagai and Oba's correction, and vertical levels that of Gake et al., both in our own code, with the film's dielectric constants from perturbation theory in r²SCAN, at Γ in one to three of its cells. A carrier that is trapped away from the defect gets a point charge of its own, even in a neutral cell. Where such a neutral has one pair and no spin, the defect's point charge is shifted by the dipole of the ions' moves. With a distant carrier the correction is rough, and can be off by more than the error stated below.", "known_error": "In our tests, mostly on vacancies, H and main-group guests in oxides and nitrides, a site's thermodynamic level in HSE06 moved by 0.05 eV in VASP at the same structures (root mean square), by 0.2 in a cell four times as large, and by 0.2 with 60% more starts, which moved a mean of six sites by 0.1. Most hardly moved, and a few by 1 eV or more. Those starts moved HSE06's vertical levels by 0.4 eV, and formation energies in both HSE06 and r²SCAN by 0.2, apart from two sites in Si₃N₄. Where we compared them, HSE06's gaps of such cells lay from about 1.5 eV under measured ones (SiO₂ and AlN) to about 1 over (Nb₂O₅), so whether a level near an edge is in a real film's gap isn't settled.", "check_against_measurements": "In HSE06, eleven vertical levels in amorphous oxides were 0.9 eV from measured absorption, photoemission and detrapping energies (root mean square), which misses our bar of 0.6, though an absorption also has the attraction that these leave out. The error in a change was 1.2 eV, against 2.1 for predicting none. HSE06's thermodynamic levels in two silicate glasses failed against redox potentials in melts: under 80% of pairs were in order, and changes were worse than predicting none. A melt compensates each charge and these cells don't, and the errors follow the defect's charge, by about 1 eV for each unit.", "definitions": "A level is the Fermi level at which two relaxed charges are equal in energy, whatever barrier lies between them. A vertical level keeps the atoms of its first charge, and has no attraction between electron and hole. Each method's edges are its own highest filled and lowest empty levels of the same cell with nothing added. They can be tail states, and they and the film's own traps can lie on the miscoordinated atoms that a fast quench leaves. U is the level at which a charge gains an electron less that at which it loses one. It is given only at sites where every carrier is on or beside the defect, and the spin on the Li changes in both steps with no bond between anions made or broken, so its mean needn't be the difference of the mean levels. A carrier counts as spread if under about half of it lies in a sphere of 15 atoms' volume. So small a cell can't hold a shallow, hydrogen-like state. A state with no unpaired electron is spin-restricted. Each method has its own state of each charge, which is the lowest that it found before any correction, except that one with a spread carrier has to be 0.7 eV lower to count, and one with a carrier trapped elsewhere 0.5 eV. Charges that weren't tried can be lower, as the film itself can trap further carriers. A bond is any contact within 0.45 Å of the covalent radii's sum that no third atom bridges at over 80°. But two cations, or two anions, that have two N or O neighbours in common count as bonded only if they share a filled orbital near the gap. Formation energies have the Fermi level at the method's own valence edge, and exchange atoms with bcc Li and α-Ga. They leave out what the glass itself gained, where undoing the defect shows a gain. If the Li held all the change, its formal valence would be the charge plus 3. An atom's spin or share is that in its Voronoi cell. Where a state lists contacts between the film's cations, two that have an N or O neighbour in common appear only if they share a filled orbital near the gap. A real bond can be missing from that list.", "charges_tried": ["0", "−1", "−2"], "site": "6 of 6", "place_angstrom": [1.69, 6.55, 6.71], "bonds_of_the_Ga_that_was_there_in_r2scan": "O at 1.81, O at 1.82, O at 1.83, O at 1.85 Å", "the_host_cells_atoms_by_number_of_bonds_in_r2scan": {"Ga": {"4": 22, "5": 18, "6": 2}, "O": {"2": 3, "3": 56, "4": 4}}, "structure_before_relaxing_made_from_the_r2scan_host": {"lattice_angstrom": [[10.767, -0.296, 0.068], [-0.297, 10.896, -0.041], [0.068, -0.041, 10.843]], "positions_angstrom": {"Ga1": [1.14, 9.29, 4.59], "Ga2": [8.13, 7.17, 9.25], "Ga3": [4.79, 4.86, 0.23], "Ga4": [2.76, 0.01, 2.78], "Ga5": [1.93, 0.48, 8.75], "Ga6": [10.46, 2.01, 8.88], "Ga7": [9.62, 10.47, 2.36], "Ga8": [2.63, 6.65, 9.75], "Ga9": [4.43, 1.13, 6.6], "Ga10": [5.37, 4.27, 3.19], "Ga11": [-0.05, 8.77, 7.74], "Ga12": [5.37, 4.88, 6.39], "Ga13": [8.33, 4.07, 7.97], "Ga14": [5.57, 1.28, 2.25], "Ga15": [6.08, 7.31, 3.98], "Ga16": [6.95, 11.04, 4.67], "Ga17": [4.02, 10.32, 0.0], "Ga18": [9.45, 6.31, 5.85], "Ga19": [8.25, 4.19, 0.0], "Ga20": [6.28, 8.05, 6.69], "Ga21": [5.65, 3.15, 8.64], "Ga22": [2.65, 7.14, 3.75], "Ga23": [8.39, 2.48, 2.87], "Ga24": [3.41, 2.12, 11.18], "Ga25": [9.33, 2.96, 5.45], "Ga26": [10.01, 5.32, 2.82], "Ga27": [4.48, 9.49, 4.92], "Ga28": [5.53, 7.92, 10.11], "Ga29": [7.33, 6.42, 1.52], "Ga30": [8.85, 9.33, 5.57], "Ga31": [0.51, 1.8, 3.92], "Ga32": [7.67, 0.89, 7.79], "Ga33": [1.18, 8.7, 1.13], "Ga34": [2.63, 3.78, 7.97], "Ga35": [0.85, 4.3, 10.81], "Ga36": [6.8, 9.46, 1.71], "Ga37": [7.45, 1.35, 10.71], "Ga38": [3.2, 9.1, 7.88], "Ga39": [9.34, 10.01, 10.29], "Ga40": [2.76, 3.79, 5.13], "Ga41": [2.18, 4.18, 2.38], "O42": [0.66, 10.89, 3.37], "O43": [6.39, 8.95, 4.95], "O44": [4.17, 9.08, 9.45], "O45": [4.62, 4.16, 4.86], "O46": [1.85, 3.05, 0.83], "O47": [8.11, 0.2, 9.44], "O48": [8.92, 5.49, 1.32], "O49": [6.5, -0.11, 2.95], "O50": [2.04, 2.83, 3.69], "O51": [9.03, 2.27, 7.66], "O52": [2.38, 5.37, 3.85], "O53": [0.07, 2.28, 5.57], "O54": [6.5, 7.65, 8.47], "O55": [3.31, 2.58, 6.48], "O56": [-0.04, 7.01, 7.15], "O57": [5.67, 0.92, 0.41], "O58": [4.03, 4.42, 1.88], "O59": [1.33, 8.23, 2.96], "O60": [5.92, 6.48, 5.75], "O61": [3.74, 1.43, 2.11], "O62": [6.7, 3.9, 7.17], "O63": [8.67, 10.06, 3.92], "O64": [8.17, 10.5, 0.97], "O65": [7.73, 10.59, 6.42], "O66": [5.39, 0.42, 5.21], "O67": [0.04, 0.58, 9.38], "O68": [8.01, 1.86, 4.66], "O69": [8.22, 2.55, 1.02], "O70": [10.43, 9.47, 0.98], "O71": [10.1, 3.4, 10.07], "O72": [6.35, 2.79, 2.83], "O73": [1.39, 9.46, 8.58], "O74": [2.65, 9.86, 1.26], "O75": [4.5, 3.23, 10.19], "O76": [6.45, 5.7, 3.11], "O77": [9.35, 8.56, 9.07], "O78": [8.32, 7.74, 6.36], "O79": [4.35, 6.46, 10.46], "O80": [1.32, 7.36, -0.02], "O81": [1.92, 4.76, 6.51], "O82": [9.19, 4.58, 6.39], "O83": [7.26, 7.95, 2.61], "O84": [0.71, 5.12, 1.68], "O85": [3.22, 0.03, 7.41], "O86": [4.56, 8.86, 6.66], "O87": [2.82, 10.2, 4.4], "O88": [4.4, 4.49, 7.96], "O89": [2.01, 4.9, 9.48], "O90": [1.53, 2.37, 8.52], "O91": [10.02, 1.42, 2.63], "O92": [5.3, 9.14, 0.75], "O93": [4.32, 7.93, 3.7], "O94": [5.84, 1.42, 7.87], "O95": [7.25, 7.6, 0.01], "O96": [9.37, 3.82, 3.69], "O97": [3.19, 0.66, 10.14], "O98": [7.31, 2.98, 9.57], "O99": [10.65, 9.31, 6.05], "O100": [2.78, 7.21, 8.01], "O101": [6.56, 5.01, 0.49], "O102": [8.53, 5.39, 9.23], "O103": [2.04, 7.79, 5.41], "O104": [9.96, 6.56, 4.15], "Li105": [1.69, 6.55, 6.71]}}, "gap_in_hse06_ev": 3.7, "gap_in_r2scan_ev": 2.48, "levels": [{"charges": "0/−1", "above_valence_edge_in_hse06_ev": 2.38, "below_conduction_edge_in_hse06_ev": 1.31, "above_valence_edge_in_r2scan_ev": 1.26, "notes_on_hse06": ["Here a carrier lies mainly on the film's atoms beyond the defect's first neighbours at charge 0, in a trap that the film has anyway or that the defect made."]}, {"charges": "−1/−2", "above_valence_edge_in_hse06_ev": 1.4, "below_conduction_edge_in_hse06_ev": 2.3, "above_valence_edge_in_r2scan_ev": 0.62, "notes_on_hse06": ["Here the spin changes on the atoms beside the Li, and hardly on the Li itself."]}, {"charges": "0/−2", "above_valence_edge_in_hse06_ev": 1.89, "below_conduction_edge_in_hse06_ev": 1.81, "above_valence_edge_in_r2scan_ev": 0.94, "notes_on_hse06": ["Here a carrier lies mainly on the film's atoms beyond the defect's first neighbours at charge 0, in a trap that the film has anyway or that the defect made."]}], "vertical_levels": [{"from_charge": "−1", "to_charge": "−2", "above_valence_edge_in_hse06_ev": 2.81, "below_conduction_edge_in_hse06_ev": 0.89}], "states_in_hse06": [{"charge": "0", "unpaired_electrons": 0, "carriers": "some trapped elsewhere in the film", "lowest_of_the_charges_tried_at_fermi_levels": "below 1.89 eV", "formation_energy_in_r2scan_ev": 3.44, "correction_included_in_hse06_ev": 0.15, "bonds_of_the_added_Li": "O at 1.84, O at 1.88, O at 1.89, O at 1.95 Å", "new_bonds_between_anions": ["O55–O85 at 1.48 Å"], "trapped_pairs": [{"what": "two holes, in a new bond", "mainly_on": [{"atom": "O55", "from_the_added_atom_angstrom": 4.7, "bonds": "O at 1.48, Ga at 2.03, Ga at 2.20 Å"}, {"atom": "O85", "from_the_added_atom_angstrom": 5.3, "bonds": "O at 1.48, Ga at 1.91, Ga at 1.95 Å"}]}], "other_minima": [{"uncorrected_energy_over_this_in_hse06_ev": 1.05, "unpaired_electrons": 0, "carriers": "on or beside the defect"}, {"uncorrected_energy_over_this_in_hse06_ev": 1.24, "unpaired_electrons": 2}, {"uncorrected_energy_over_this_in_hse06_ev": 1.26, "unpaired_electrons": 2}], "unpaired_electrons_tried_in_either_method": [0, 2], "starts": {"HSE06": 4, "r²SCAN": 20}, "largest_force_ev_per_angstrom": 0.025, "relaxed_positions_of_atoms_that_moved_over_0.15_angstrom": {"Ga1": [1.22, 9.41, 4.66], "Ga9": [4.73, 0.64, 6.75], "Ga18": [9.66, 6.29, 5.89], "Ga20": [6.56, 7.91, 6.66], "Ga22": [2.55, 7.24, 3.91], "Ga34": [2.53, 3.88, 8.05], "Ga38": [3.18, 8.8, 7.86], "Ga40": [2.59, 4.02, 5.06], "O43": [6.27, 8.86, 5.07], "O45": [4.48, 4.05, 4.93], "O55": [3.47, 2.22, 6.96], "O60": [5.73, 6.47, 5.84], "O66": [5.5, 0.48, 5.12], "O73": [1.56, 9.66, 8.25], "O78": [8.39, 7.7, 6.22], "O80": [1.35, 7.51, -0.11], "O85": [2.86, 0.87, 7.08], "O86": [4.32, 9.61, 6.72], "O87": [2.87, 10.35, 4.33], "O90": [1.44, 2.49, 8.65], "O94": [5.95, 1.26, 7.99], "O100": [2.91, 7.05, 8.01], "O103": [2.08, 8.0, 5.52]}}, {"charge": "−1", "unpaired_electrons": 1, "carriers": "on or beside the defect", "formation_energy_in_r2scan_ev": 4.7, "correction_included_in_hse06_ev": 0.32, "bonds_of_the_added_Li": "O at 1.81, O at 1.85, O at 1.88, O at 1.95 Å", "atoms_with_most_spin": [{"atom": "O100", "spin": 0.82, "from_the_added_atom_angstrom": 1.9, "bonds": "Ga at 1.86, Li at 1.95, Ga at 1.96 Å"}, {"atom": "O73", "spin": 0.14, "from_the_added_atom_angstrom": 3.4, "bonds": "Ga at 1.82, Ga at 1.96, Ga at 2.01 Å"}], "other_minima": [{"uncorrected_energy_over_this_in_hse06_ev": -0.33, "unpaired_electrons": 1, "carriers": "some trapped elsewhere in the film"}, {"uncorrected_energy_over_this_in_hse06_ev": 0.33, "unpaired_electrons": 1}, {"uncorrected_energy_over_this_in_hse06_ev": 1.96, "unpaired_electrons": 1, "carriers": "some spread over the cell"}], "unpaired_electrons_tried_in_either_method": [1], "starts": {"HSE06": 5, "r²SCAN": 16}, "largest_force_ev_per_angstrom": 0.024, "relaxed_positions_of_atoms_that_moved_over_0.15_angstrom": {"Ga22": [2.58, 7.19, 3.95], "O100": [2.62, 7.29, 8.12], "O103": [2.04, 7.95, 5.53]}}, {"charge": "−2", "unpaired_electrons": 0, "lowest_of_the_charges_tried_at_fermi_levels": "above 1.89 eV", "formation_energy_in_r2scan_ev": 5.32, "correction_included_in_hse06_ev": 0.98, "bonds_of_the_added_Li": "O at 1.84, O at 1.85, O at 1.91, O at 1.91 Å", "unpaired_electrons_tried_in_either_method": [0], "starts": {"HSE06": 2, "r²SCAN": 8}, "largest_force_ev_per_angstrom": 0.037, "relaxed_positions_of_atoms_that_moved_over_0.15_angstrom": {"Ga22": [2.59, 7.19, 3.94], "O103": [2.04, 7.96, 5.52]}}]}